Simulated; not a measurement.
{"material": "amorphous La₅₀Hf₂₀Y₁₆Ta₁₄ oxide", "nominal_atomic_percent": {"Hf": 7.3, "La": 18.25, "O": 63.5, "Ta": 5.11, "Y": 5.84}, "how_its_cells_were_made": "The learned potential PET-MAD-S 1.6 cooled 6 melts of about 99 atoms (starting temperature 3400 to 4400 K) at 74 to 250 K/ps, with its pressure corrected to DFT's, to 45% of their starting temperature, and then to 300 K in a few ps. VASP, in r²SCAN+rVV10 without spin, then relaxed each glass's atoms and volume at 0 K. Springs kept the hot anions from pairing. So fast a quench leaves more disorder than a real glass has, and the composition may really crystallise or unmix.", "cell": "Number 3 of 6. One cell's values scatter about the glass's.", "atoms_in_the_cell": {"Hf": 8, "La": 18, "O": 63, "Ta": 5, "Y": 5}, "structure": {"method": "A learned potential's quench, last relaxed in r²SCAN+rVV10 by our DFT code.", "cubic_cell_side_angstrom": 11.414, "positions_angstrom": {"Hf": [[1.82, 4.09, 5.41], [5.22, 7.23, 6.86], [10.75, 8.86, 8.66], [8.87, 10.82, 7.08], [2.22, 8.03, 6.11], [9.63, 10.68, 3.59], [7.01, 1.03, 9.26], [2.25, 9.0, 11.12]], "La": [[11.11, 5.38, 11.19], [4.6, 11.09, 0.78], [7.58, 5.29, 9.41], [11.15, 6.77, 3.56], [6.36, 8.81, 9.57], [4.97, 2.7, 7.13], [8.8, 8.35, 0.86], [4.89, 10.42, 5.35], [11.19, 2.71, 2.85], [3.07, 11.2, 8.76], [7.67, 1.69, 4.8], [5.28, 3.23, 0.27], [5.28, 5.39, 4.01], [11.07, 5.84, 7.41], [2.66, 5.6, 1.47], [1.01, 0.31, 5.7], [11.01, 11.21, 10.85], [9.92, 2.54, 8.43]], "O": [[3.88, 4.82, 11.06], [5.21, 1.27, 5.02], [3.25, 2.33, 9.7], [0.83, 9.64, 1.13], [0.57, 6.74, 1.56], [1.11, 3.86, 0.99], [4.48, 6.83, 2.35], [3.31, 9.16, 1.65], [7.0, 4.95, 0.37], [5.31, 10.21, 3.06], [10.56, 11.0, 8.16], [6.77, 7.85, 3.45], [1.63, 2.21, 4.43], [0.63, 1.93, 9.5], [9.32, 6.07, 1.62], [9.16, 8.81, 7.2], [3.27, 4.26, 7.68], [3.73, 1.67, 1.38], [8.04, 1.35, 7.32], [6.45, 3.04, 9.17], [0.55, 3.47, 6.95], [6.27, 8.89, 0.76], [6.4, 0.85, 11.22], [6.69, 3.7, 5.69], [2.71, 10.08, 6.41], [5.22, 0.55, 8.25], [4.17, 7.66, 5.17], [1.27, 4.72, 9.28], [6.06, 8.94, 6.95], [0.21, 10.83, 3.52], [8.86, 4.61, 7.33], [1.53, 6.08, 5.84], [2.42, 11.3, 11.08], [0.45, 8.19, 7.02], [1.12, 9.55, 9.54], [9.13, 1.21, 3.13], [9.09, 10.62, 1.56], [4.09, 9.5, 10.26], [0.91, 4.67, 3.74], [9.65, 4.26, 9.82], [0.11, 1.25, 1.12], [9.89, 9.28, 10.47], [6.81, 6.34, 5.95], [3.31, 7.48, 7.68], [7.63, 10.58, 8.76], [10.72, 6.95, 9.27], [2.51, 1.62, 7.2], [9.56, 8.66, 3.62], [10.1, 0.23, 5.53], [8.91, 1.3, 10.22], [5.55, 6.52, 8.74], [4.31, 4.01, 2.46], [7.06, 2.81, 2.05], [1.59, 8.46, 4.04], [9.51, 6.36, 5.38], [9.51, 3.4, 1.26], [2.84, 11.18, 3.61], [2.29, 7.08, 10.85], [3.76, 3.85, 5.09], [7.83, 7.36, 10.35], [7.59, 5.12, 3.55], [9.36, 3.48, 4.79], [7.89, 10.49, 5.1]], "Ta": [[1.93, 3.05, 8.5], [8.11, 4.54, 1.79], [5.43, 8.45, 2.36], [8.29, 4.82, 5.53], [1.76, 9.86, 2.8]], "Y": [[8.41, 1.33, 1.01], [3.3, 5.92, 9.31], [8.12, 8.16, 5.28], [3.71, 2.12, 3.56], [1.91, 2.04, 0.13]]}}, "density": {"method": "The volume that VASP's r²SCAN+rVV10 gave after the learned potential's quench.", "known_error": "It was 4% from the measured density (root mean square) in 45 oxide glasses and dense films.", "g_per_cm3": 7.02}, "thermal_conductivity": {"method": "Calculated by the harmonic theory of Allen and Feldman, in r²SCAN+rVV10 without spin, by our plane-wave PAW DFT code. That relaxed the cell's atoms again at its volume, to 0.003 eV/Å, and found its force constants by perturbation theory, at 500 eV and Γ. They were interpolated to 4×4×4 wavevectors, with the long-ranged forces of the Born charges. A mode's diffusivity sums its couplings to the others by the heat flux, and we gave that sum's delta function a Gaussian's standard deviation of 0.91 meV, which is four spacings of the lower half of the modes. The modes have Bose–Einstein statistics, and the structure is frozen at every temperature. Anharmonicity, the long free paths of sound waves, any electrons' heat and a film's interfaces are left out.", "known_error": "It usually reads low, and it failed its check on films. For about 55 bulk oxide glasses at room temperature, it gave a median 0.8 of the measured value, and 0.65 to 1.1 for eight in ten. About a quarter of those were measured as diffusivities, which we multiplied by our own heat capacities. For 19 oxide and nitride films the median was 0.8 too, but that range was 0.5 to 1.6, and it predicted the changes between one laboratory's films no better than assuming none. In–Zn and In–Ga–Zn oxides read 0.45 to 0.75, and no oxide of Hf or Zr could be checked. Other temperatures are nearly unchecked, and the cold values can be much lower still, as Si₃N₄'s was at 100 K.", "at_300_k_w_per_m_k": 0.729, "along_x_y_and_z_at_300_k_w_per_m_k": [0.697, 0.74, 0.75], "by_temperature_w_per_m_k": {"100 K": 0.407, "150 K": 0.535, "200 K": 0.624, "250 K": 0.686, "300 K": 0.729, "400 K": 0.781, "500 K": 0.809, "600 K": 0.825}}, "dielectric_response": {"method": "Perturbation theory in r²SCAN+rVV10 by our DFT code, on a shifted 2×2×2 mesh, with the ions' part from the harmonic modes at Γ. One soft mode can dominate that part in a cell.", "known_error": "These weren't themselves checked against measurements. In 356 oxide cells both constants were a median 2% above those of a method in VASP, whose static constant erred by about 25% against measured oxides. That one was 1.6 to 1.8 times too high for five of nine films with much La or Zr, and only 0.4 to 0.6 of the four highest measured constants, those of Nb₂O₅, SrTa₂O₆, LaLuO₃ and a bismuth borate.", "electronic_dielectric_constant": 4.17, "static_dielectric_constant": 21.8, "mean_born_charges_e": {"Hf": 4.79, "La": 4.17, "O": -2.53, "Ta": 5.36, "Y": 3.79}}, "notes_on_the_results": {"remarks": ["1 of the 6 melts showed Bragg peaks at first, and ended amorphous only when cooled again, faster."]}, "run_times": ["r²SCAN+rVV10 relaxation, perturbation theory with a field and Allen–Feldman sums in our DFT code (99 atoms): 778 s on 16 vCPUs (AMD EPYC)."]}